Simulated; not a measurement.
{"formula": "CaMn(SO4)2", "space_group": "C2/m", "property": "altermagnetism and spin splitting", "method": {"name": "r²SCAN+U (U = 1.7 eV on Mn)", "program": "dft", "known_error": "Its classing of a given order agreed with a second analysis for all 137 antiferromagnets in our tests, so it is as sure as the calculated order and structure."}, "notes": ["In the calculated order, spins are opposed in half of the Mn–Mn pairs at 4.85 Å and in all at 5.31 Å. The real crystal's pattern can be another.", "The remaining notes are on the crystal's structure and ground state.", "In our tests on oxides of divalent Mn or Ni, the gap in r²SCAN with a U was mostly too narrow, by up to 1.8 eV.", "r²SCAN+U can choose the wrong magnetic order, or give one to a crystal that really has none."], "structure": {"cell": {"a": 8.132, "b": 5.306, "c": 7.2, "beta": 91.75}, "sites": [["Ca", "2a", 0, 0, 0], ["Mn", "2c", 0, 0, 0.5], ["S", "4i", 0.362, 0, 0.7372], ["O", "4i", 0.2527, 0, 0.5727], ["O", "4i", 0.2753, 0, 0.9131], ["O", "8j", 0.0311, 0.2706, 0.2666]], "relaxed_in": "r²SCAN+U (U = 1.7 eV on Mn)", "starting_structure": "a calculated one, made by putting other elements into a structure from the Materials Project or the Crystallography Open Database and relaxing it with the learned potential PET-OMat"}, "values": {"is_altermagnet": false, "largest_spin_moment_within_a_sphere_μB": 4.24}, "ground_state": {"method": "r²SCAN+U", "program": "dft", "energy_above_hull_meV_per_atom": 18, "magnetic_order": "antiferromagnetic"}, "notes_on_the_results": {"notes": ["It isn't an altermagnet, since a translation takes one spin's atoms to the other's, which makes the two spins' bands the same at every k-point. None of the orders that were searched is one."]}}